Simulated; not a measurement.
{"formula": "Tl2O", "space_group": "R-3m", "property": "orbital make-up of the electronic states", "method": {"name": "r²SCAN+rVV10, with Löwdin's projections of the states", "program": "our DFT code", "known_error": "In our tests on 61 crystals, our DFT code and VASP agreed within 0.05 eV on a centre and 1 point on a share nine times in ten, but another choice of orbitals often changes a share by 10 to 60% of itself, and typically moves a centre by 0.1 eV, or by 0.3 for an early metal's d and 0.7 for a metal's p."}, "notes": ["Our DFT code projects the states on free atoms' orbitals, made orthogonal by Löwdin's method, and our own script averages over energy, so counts and shares are approximate.", "A shell's centre is the mean energy of the middle 80% of its filled states, over all its element's atoms, and its marks are the means around their 10% and 90% points. Its count includes its share of the bonds, so a formally empty shell has one too.", "What a shell has below the lowest energy that is counted, as in the 2s bands of N, O and F, is left out, so its count can be short.", "Energies are from the valence-band top, and states are counted down to −12 eV, or −17 for Tl 6s. A shell may have gaps between its marks, so its centre is a mean and needn't be a level. Weight in a distant band can pull a mark far out, and the centre too.", "The shares of the highest filled and the lowest empty state are means over any states that are degenerate with them. Those within 0.3 eV can differ, since a flatter band nearby can outweigh that state.", "The rest of the states lies in shells that aren't named, such as most elements' outer s, or in no orbital, as between the atoms.", "These states are calculated without spin–orbit coupling, which would split Tl 6p.", "The remaining notes are on the crystal's structure and ground state.", "With spin–orbit coupling a gap in r²SCAN+rVV10 is usually too narrow, so it needn't be nearer the real one than the gap without."], "caution": "The crystal's structure or ground state is in some doubt; see the notes after the results.", "structure": {"cell": {"a": 3.504, "c": 38.273}, "sites": [["Tl", "6c", 0, 0, 0.1225], ["Tl", "6c", 0, 0, 0.2897], ["O", "6c", 0, 0, 0.4165]], "relaxed_in": "r²SCAN+rVV10", "starting_structure": "a calculated one from the Materials Project"}, "values": {"filled_shells": {"Tl 6s": {"electrons_per_atom": 1.6, "centre_eV": -4.1, "lower_mark_eV": -6.3, "upper_mark_eV": -0.6}, "Tl 6p": {"electrons_per_atom": 0.9, "centre_eV": -3.11, "lower_mark_eV": -6.7, "upper_mark_eV": -0.7}, "O 2p": {"electrons_per_atom": 4.9, "centre_eV": -2.33, "lower_mark_eV": -5.7, "upper_mark_eV": -0.6}}, "shares_within_0.3_eV_of_the_valence_band_top_percent": {"O 2p": 49, "Tl 6s": 33, "Tl 6p": 16, "the rest": 2}, "shares_within_0.3_eV_of_the_conduction_band_bottom_percent": {"Tl 6p": 75, "Tl 6s": 8, "O 2p": 6, "the rest": 11}, "shares_of_the_highest_filled_state_percent": {"Tl 6s": 42, "O 2p": 39, "Tl 6p": 18, "the rest": 1}, "shares_of_the_lowest_empty_state_percent": {"Tl 6p": 84, "Tl 6s": 3, "O 2p": 1, "the rest": 12}}, "ground_state": {"method": "r²SCAN+rVV10", "program": "our DFT code", "energy_above_hull_meV_per_atom": 0, "magnetic_order": "none"}, "notes_on_the_results": {"notes": ["The remaining notes are on the crystal's structure and ground state.", "The crystal's relaxation began in space group C2/m with 6 atoms in the primitive cell, and ended within 0.03 Å of the higher symmetry of space group R-3m.", "At its size, the gap in r²SCAN+rVV10 is typically 20 to 40% too narrow, by our tests, and can be under half the real one."]}, "run_times": {"this_property": ["Our DFT code, r²SCAN+rVV10 single point with density of states (6 atoms, 10×10×10 k-mesh, 19×19×19 k-mesh for the density of states): 51 s on 16 vCPUs (AMD EPYC)."]}}